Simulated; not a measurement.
{"formula": "BiCuOSe", "space_group": "P4/nmm", "property": "point defect", "of": {"defect": "Bi vacancy"}, "method": {"name": "r²SCAN supercell at one k-point, searched from several starting structures in PBEsol, corrected for its size, and set against HSE06's band edges", "program": "VASP 6.6.1, with our DFT code for the band edges and the permittivity, and pydefect 0.10.1 for the correction"}, "notes": ["Charges from +1 to −3 were calculated, in a supercell of 64 atoms whose images lie 11.1 Å apart. There, at one mean-value k-point, away from Γ, VASP relaxed 13 defect structures with PBEsol, and then, with r²SCAN, the best at each charge that the defect held. A relaxation stops, often at its first step in the second functional, once it is predicted to gain under 4 meV more in the first or 8 meV in the second, and that gain is counted. One that runs out of steps may have up to 50 meV left. The size correction (after Kumagai and Oba) uses a static permittivity of 40 to 136 by axis.", "At a charge of −1 or above, the vacancy's holes can bond the anions around it in many ways. So further starting structures brought those anions together, or moved one towards the empty site. The most promising new structures, if any, were also relaxed in r²SCAN, and count where it finds them clearly lower. A still lower one isn't ruled out.", "The remaining notes are on the crystal's structure and ground state.", "The ground state's two gaps alone don't show whether spin–orbit coupling has inverted the bands.", "r²SCAN puts Cu's and Ag's filled d levels too high, so such a compound's gap is typically 0.6 to 1.1 eV too narrow, and can close.", "With spin–orbit coupling a gap in r²SCAN is usually too narrow, unless the bands are inverted, so it needn't be nearer the real one than the gap without."], "values": {"host_band_gap_eV": 1.13, "stable_charges": [0, -1, -2, -3], "transition_levels": [{"charges": "0/-1", "above_valence_band_eV": 0.0, "below_conduction_band_eV": 1.13, "kind": "shallow acceptor"}, {"charges": "-1/-2", "above_valence_band_eV": 0.0, "below_conduction_band_eV": 1.13, "kind": "shallow acceptor"}, {"charges": "-2/-3", "above_valence_band_eV": 0.01, "below_conduction_band_eV": 1.12, "kind": "shallow acceptor"}], "formation_energy_with_fermi_level_at_valence_band_top_eV": {"0": 1.75, "-1": 1.75, "-2": 1.75, "-3": 1.76}, "formation_energy_with_fermi_level_in_mid_gap_eV": 0.06, "growth_for_these_energies": {"favours_the_defect": "most", "chemical_potentials_from_elements_at_0_K_eV": {"Bi": -0.96}, "in_equilibrium_with": ["solid Cu₃Se₂ from the Materials Project", "solid Bi₂O₂Se from the Materials Project", "solid Bi₂CuO₄ from the Materials Project"]}, "opposite_growth": {"chemical_potentials_from_elements_at_0_K_eV": {"Bi": -0.26}, "in_equilibrium_with": ["elemental Cu", "solid Bi₂O₂Se from the Materials Project", "solid Bi₂Se₃ from the Materials Project"], "adds_to_formation_energy_eV": 0.7}}, "structure": {"origin_choice": 2, "cell": {"a": 3.916, "c": 9.035}, "sites": [["Bi", "2c", 0.25, 0.25, 0.3612], ["Cu", "2a", 0.75, 0.25, 0], ["O", "2b", 0.75, 0.25, 0.5], ["Se", "2c", 0.25, 0.25, 0.8276]], "relaxed_in": "r²SCAN", "starting_structure": "a calculated one from the Materials Project"}, "ground_state": {"method": "r²SCAN", "program": "our DFT code", "energy_above_hull_meV_per_atom": 0, "magnetic_order": "none"}, "notes_on_the_results": {"notes": ["Aligned by the mean electrostatic potential, HSE06's valence-band top lies 0.55 eV below r²SCAN's, and its conduction-band bottom 0.05 eV above r²SCAN's, whose gap is 0.54 eV with the supercell's settings. These values leave out spin–orbit coupling, which narrows the ground state's gap by 0.35 eV. Unless it is said below, a deep level stays put while those edges move, so its depth changes by that edge's shift.", "The level (0/−1) is shallow: no deeper state of its hole was found by a search that began in PBEsol, and a hydrogen-like model with a calculated band mass of 0.61 free-electron masses binds it by under 0.01 eV. The level (−1/−2) is shallow: no deeper state of its hole was found by a search that began in PBEsol, and a hydrogen-like model with a calculated band mass of 0.61 free-electron masses binds it by under 0.01 eV. The level (−2/−3) is shallow: no deeper state of its hole was found by a search that began in PBEsol, and a hydrogen-like model with a calculated band mass of 0.61 free-electron masses binds it by under 0.01 eV.", "At a charge of −3, its 4 nearest O (at first 2.33 Å away) move about 0.15 Å outwards.", "O₂ is taken as no richer than at 1000 K and 1 bar, and all else is at 0 K. With the Fermi level less than 0.54 eV below the conduction-band bottom its energy is below zero, so it would form until it had pushed the Fermi level back."], "on_the_method": {"known_error": "This sort of defect wasn't checked systematically, but donors' levels deeper than 0.1 eV were 0.4 eV from measured ones on average, and anion vacancies' 0.6 eV; formation energies were 0.5 eV off for Schottky and Frenkel pairs, nearly all in halides, and a like calculation of neutral oxygen vacancies was 0.8 eV off."}}, "run_times": {"this_property": ["Our DFT code, r²SCAN single point (8 atoms, 64 k-points): 7 s on 4 vCPUs (Intel Xeon).", "Our DFT code, r²SCAN single point (8 atoms, 256 k-points): 6 s on 4 vCPUs (Intel Xeon).", "Our DFT code, HSE06 single point with band energies (8 atoms, 147 k-points, bands at 6 k-points): 1.7 min on 16 vCPUs (Intel Xeon).", "Our DFT code, r²SCAN single point with band energies (8 atoms, 128 k-points, bands at 4 k-points): 8 s on 4 vCPUs (Intel Xeon).", "Our DFT code, r²SCAN DFPT Γ-point phonons, permittivity and Born charges with their ground state (8 atoms, 256 k-points, 1,014-point k-mesh for the density and further k-points of its own for the field's response): 2.1 min on 4 vCPUs (AMD EPYC 9R45).", "Our DFT code, r²SCAN DFPT Γ-point phonons with their ground state (8 atoms, 1,152 k-points): 6 s on one H100 GPU.", "pydefect, finite-size charge corrections, 14 runs: 2 to 4 s each on 4 vCPUs, summing to 34 s.", "Its runs, timed or not, include those on the perfect crystal, and any on an element, but not those behind its hull of competing phases."]}}